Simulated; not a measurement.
{"formula": "Ti4Mo3Ir", "space_group": "Pmmm", "property": "orbital make-up of the electronic states", "method": {"name": "r²SCAN, with Löwdin's projections of the states", "program": "our DFT code", "known_error": "In our tests on 61 crystals, our DFT code and VASP agreed within 0.05 eV on a centre and 1 point on a share nine times in ten, but another choice of orbitals often changes a share by 10 to 60% of itself, and typically moves a centre by 0.1 eV, or by 0.3 for an early metal's d and 0.7 for a metal's p."}, "notes": ["Our DFT code projects the states on free atoms' orbitals, made orthogonal by Löwdin's method, and our own script averages over energy, so counts and shares are approximate.", "A shell's centre is the mean energy of the middle 80% of its filled states, over all its element's atoms, and its marks are the means around their 10% and 90% points. Its count includes its share of the bonds, so a formally empty shell has one too.", "Energies are from the Fermi level, and states are counted down to −12 eV, or −17 for Ti 3d and Mo 4d. A shell may have gaps between its marks, so its centre is a mean and needn't be a level. Weight in a distant band can pull a mark far out, and the centre too.", "Densities of states are of both spins, and are converged to about 5%, except beside narrow peaks and in dips. Those at the Fermi level are averaged over about 0.1 eV, so beside a steep edge they take in its tail.", "The rest of the states lies in shells that aren't named, such as most elements' outer s, or in no orbital, as between the atoms. Most metals' empty p shells aren't projected on, so their neighbours' counts and shares take in part of that weight.", "These states are calculated without spin–orbit coupling, which would split Ir 5d."], "structure": {"cell": {"a": 3.09, "b": 4.474, "c": 8.907}, "sites": [["Ti", "1a", 0, 0, 0], ["Ti", "1c", 0, 0, 0.5], ["Ti", "2r", 0, 0.5, 0.2536], ["Mo", "1f", 0.5, 0.5, 0], ["Mo", "2s", 0.5, 0, 0.2509], ["Ir", "1h", 0.5, 0.5, 0.5]], "relaxed_in": "r²SCAN", "starting_structure": "a calculated one from the Alexandria database"}, "values": {"filled_shells": {"Ti 3d": {"electrons_per_atom": 2.8, "centre_eV": -1.67, "lower_mark_eV": -3.8, "upper_mark_eV": -0.3}, "Mo 4d": {"electrons_per_atom": 5.5, "centre_eV": -1.72, "lower_mark_eV": -3.5, "upper_mark_eV": -0.4}, "Ir 5d": {"electrons_per_atom": 7.9, "centre_eV": -3.41, "lower_mark_eV": -4.5, "upper_mark_eV": -1.7}}, "states_at_the_fermi_level_per_eV_per_atom": 1.11, "mean_states_per_eV_per_atom_in_ranges_from_the_fermi_level": {"−1.5 to 0 eV": 1.28, "−0.3 to 0 eV": 1.36, "0 to 0.3 eV": 0.86, "0 to 1.5 eV": 0.6}, "shares_at_the_fermi_level_percent": {"Ti 3d": 42, "Mo 4d": 40, "Ir 5d": 2, "the rest": 16}, "states_at_the_fermi_level_per_eV_per_atom_of_its_element": {"Ti 3d": 0.93, "Mo 4d": 1.18, "Ir 5d": 0.21}}, "ground_state": {"method": "r²SCAN", "program": "our DFT code", "energy_above_hull_meV_per_atom": 72, "magnetic_order": "none"}, "notes_on_the_results": {"notes": ["Within 1.5 eV of the Fermi level the density of states, per eV and atom and averaged over about 0.1 eV, is highest (1.44) at −0.50 eV. Within 1.5 eV of the Fermi level it is lowest (0.38) at +1.10 eV."]}, "run_times": {"this_property": ["Our DFT code, r²SCAN single point with density of states (8 atoms, 384 k-points, 2,520-point k-mesh for the density of states): 19 s on 16 vCPUs (AMD EPYC)."]}}